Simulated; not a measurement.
{"formula": "ScHf2Zn3", "space_group": "P4/mmm", "property": "Bader charges", "method": {"name": "r²SCAN, with Bader's analysis of the density", "program": "our DFT code", "known_error": "In our tests on over 100 crystals, our DFT code's and VASP's mean charges of an element differed by 0.01 e in the median, and by about 0.3 e at most, in perchlorates, where our DFT code's match a calculation with all the electrons."}, "notes": ["Sites are numbered by element in the order of the structure's list, and are given only where an element's atoms differ by 0.05 e or more.", "A Bader charge is not an oxidation state: in a salt it's usually smaller, and in an alloy it also counts how the atoms share the space.", "Our own script averages the atoms' charges, and gives any maximum of the density on a bond between two like atoms of a non-metal or metalloid to those atoms.", "Electrons between the atoms, as in an electride, count as an atom's unless the density has a maximum there.", "The values leave out spin–orbit coupling."], "values": {"mean_charges_e": {"Sc": 1.43, "Hf": 1.06, "Zn": -1.18}, "charges_of_unlike_sites_e": {"Zn1": -1.07, "Zn2": -1.24}, "mean_basin_volumes_Å3": {"Sc": 12.0, "Hf": 17.0, "Zn": 20.4}}, "structure": {"cell": {"a": 3.277, "c": 9.983}, "sites": [["Sc", "1a", 0, 0, 0], ["Hf", "2g", 0, 0, 0.3341], ["Zn", "1d", 0.5, 0.5, 0.5], ["Zn", "2h", 0.5, 0.5, 0.1679]], "relaxed_in": "r²SCAN", "starting_structure": "a calculated one from the Alexandria database"}, "ground_state": {"method": "r²SCAN", "program": "our DFT code", "energy_above_hull_meV_per_atom": 21, "magnetic_order": "none"}, "run_times": {"this_property": ["Our DFT code, r²SCAN single point with Bader charges (6 atoms, 864 k-points): 21 s on 4 vCPUs (AMD EPYC)."]}}